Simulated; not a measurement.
{"formula": "RbGaSnTe3", "space_group": "Cmcm", "property": "plasma frequency and Fermi velocity", "method": {"name": "r²SCAN+rVV10", "program": "The DFT code and BoltzTraP2 26.3.1", "known_error": "In our tests on 28 metals, its plasma frequencies missed the measured ones by 13% in the median and were mostly too high, most of all in the magnets Fe and FeSn, at 1.7 and 2.6 times the measured."}, "notes": ["BoltzTraP2 interpolated the bands from 264 irreducible k-points. The sums over the Fermi surface are at 300 K, without spin–orbit coupling. The plasma frequency is Drude's, unscreened. All electrons are taken to have one mean free path λ, which isn't calculated. Correlations that make electrons heavier are left out."], "caution": "Some of these results are doubtful; see the notes after them.", "values": {"plasma_frequency_eV": 1.22, "rms_fermi_velocity_1e5_m_per_s": 5.95, "resistivity_times_mean_free_path_1e-16_ohm_m2": 213, "lowest_plasma_frequency_eV": 0.39, "highest_plasma_frequency_eV": 1.9, "resistivity_times_mean_free_path_along_best_axis_1e-16_ohm_m2": 94.1, "resistivity_times_mean_free_path_along_worst_axis_1e-16_ohm_m2": null}, "structure": {"cell": {"a": 4.455, "b": 15.856, "c": 11.833}, "sites": [["Rb", "4c", 0, 0.2592, 0.25], ["Ga", "4c", 0, 0.5468, 0.25], ["Sn", "4a", 0, 0, 0], ["Te", "4c", 0, 0.9444, 0.25], ["Te", "8f", 0, 0.3669, 0.5627]], "relaxed_in": "r²SCAN+rVV10", "starting_structure": "a calculated one from the Open Quantum Materials Database"}, "ground_state": {"method": "r²SCAN+rVV10", "program": "dft", "energy_above_hull_meV_per_atom": 26, "magnetic_order": "none"}, "notes_on_the_results": {"notes": ["The plasma frequency is 1.90 eV along c, 0.83 along a and 0.39 along b, with a root mean square of 1.22. On their own k-mesh, these sums have 0.056 states per eV and atom at the Fermi level.", "The resistivity times λ is 94.1 × 10⁻¹⁶ Ω m² along c, 382 along a and 1200 along b, with a harmonic mean of 213. A product of over 999 isn't given as a value, since it is only rough, and the k-mesh's noise can make it far too low.", "In this method it has few carriers, whose number rests on a slight overlap of the bands, so these figures are only rough."]}, "run_times": {"this_property": ["r²SCAN+rVV10 single point with band energies, 5 runs (12 atoms, 120 k-points): from 15 s (bands at 48 k-points) to 55 s (bands at 320 k-points) on 16 vCPUs, summing to 3.1 min.", "BoltzTraP2, band interpolation and Boltzmann transport, 3 runs (12 atoms, 3 bands): from 2 s (48 irreducible k-points) to 2 s (264 irreducible k-points) on 4 vCPUs (AMD EPYC), summing to 6 s.", "Together these used 50 vCPU-minutes."]}}